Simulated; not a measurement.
{"series": "Loss of PF3 from M(PF3)3 as a neutral molecule, in the gas", "what_changes": "the central atom, M", "about": "These values are gathered from the members' own records, and the series may have further members that aren't given here. A pair of members is compared in the methods that have both. The methods disagree on it if two put it in opposite orders, each by more than any stated margin, and it's otherwise too close to tell if one is within that margin. Signs are counted likewise. A percentage is null where the mean size is within the margin. Agreement between methods doesn't show that they're right.", "quantities": [{"quantity": "the reaction's enthalpy at 298 K, in kJ/mol", "methods_and_checks": ["Single points, in Gaussian bases, on PBE0-D3(BJ) structures, with shared vibrational and spin–orbit terms. CCSD(T) is in a triple-zeta basis, with MP2's correction to quadruple zeta. A member may never have been made. The check that follows covers only the members that are marked as within it. On 25 measured binding enthalpies of neutral ligands (mostly CO on transition metals, and amines and ethers on group 13), ωB97M-V is off by a mean of 13 kJ/mol (12%), and misses the marks that were set beforehand."], "members": [{"member": "Cr(PF3)3", "note": "It's within the check. The methods disagree on the spin of Cr(PF3)3: the singlet is lower in r²SCAN-D4 and ωB97M(2). Every value is for the quintet. CCSD(T) is unsure for Cr(PF3)2, whose T1 diagnostic is 0.051.", "ωB97M-V": 90.1, "PBE0-D3(BJ)": 110.4, "r²SCAN-D4": 124.3, "ωB97M(2)": 121.8, "CCSD(T)": 108.5}, {"member": "Mo(PF3)3", "note": "It's within the check. In ωB97M-V the singlet of Mo(PF3)2 is only 2 kJ/mol higher, which is too little to be sure of its spin.", "ωB97M-V": 243.4, "PBE0-D3(BJ)": 264.3, "r²SCAN-D4": 268.1, "ωB97M(2)": 270.0, "CCSD(T)": 264.9}, {"member": "W(PF3)3", "note": "It's within the check.", "ωB97M-V": 261.8, "PBE0-D3(BJ)": 285.7, "r²SCAN-D4": 286.4, "ωB97M(2)": 290.6, "CCSD(T)": 285.5}, {"member": "Fe(PF3)3", "note": "It's within the check. The DFT code warned of Fe(PF3)2 in CCSD(T) (failed full ci check, large singles), so that method's value is less sure.", "ωB97M-V": 143.9, "PBE0-D3(BJ)": 158.8, "r²SCAN-D4": 177.1, "ωB97M(2)": 187.9, "CCSD(T)": 168.6}, {"member": "Ru(PF3)3", "note": "It's within the check. In ωB97M-V the triplet of Ru(PF3)3 is only 7 kJ/mol higher, which is too little to be sure of its spin. In ωB97M-V the triplet of Ru(PF3)2 is only 2 kJ/mol higher, which is too little to be sure of its spin.", "ωB97M-V": 152.7, "PBE0-D3(BJ)": 168.7, "r²SCAN-D4": 175.2, "ωB97M(2)": 163.6, "CCSD(T)": 153.7}, {"member": "Os(PF3)3", "note": "It's within the check. In ωB97M-V the triplet of Os(PF3)3 is only 14 kJ/mol higher, which is too little to be sure of its spin. In ωB97M-V the triplet of Os(PF3)2 is only 14 kJ/mol higher, which is too little to be sure of its spin.", "ωB97M-V": 200.4, "PBE0-D3(BJ)": 213.4, "r²SCAN-D4": 213.6, "ωB97M(2)": 203.7, "CCSD(T)": 187.1}, {"member": "Ni(PF3)3", "note": "It's within the check.", "ωB97M-V": 139.3, "PBE0-D3(BJ)": 152.1, "r²SCAN-D4": 168.8, "ωB97M(2)": 167.5, "CCSD(T)": 153.6}, {"member": "Pd(PF3)3", "ωB97M-V": 91.6, "PBE0-D3(BJ)": 101.3, "r²SCAN-D4": 109.3, "ωB97M(2)": 102.1, "CCSD(T)": 95.2}, {"member": "Pt(PF3)3", "ωB97M-V": 128.5, "PBE0-D3(BJ)": 136.6, "r²SCAN-D4": 140.7, "ωB97M(2)": 131.9, "CCSD(T)": 117.1}], "agreement": {"margin": 4.0, "all methods": {"on_each_member's_sign": {"agree": 9, "disagree": 0}, "on_each_pair's_order": {"agree": 33, "disagree": 1, "too_close_to_tell": 2}}, "PBE0-D3(BJ) against ωB97M-V": {"on_each_member's_sign": {"agree": 9, "disagree": 0}, "on_each_pair's_order": {"agree": 35, "disagree": 0, "too_close_to_tell": 1}, "mean_difference": 15.5, "mean_absolute_difference_as_percent_of_the_mean_size": 9.6, "mean_absolute_difference_in_changes_between_members_as_percent_of_their_mean_size": 8.8}, "r²SCAN-D4 against ωB97M-V": {"on_each_member's_sign": {"agree": 9, "disagree": 0}, "on_each_pair's_order": {"agree": 34, "disagree": 0, "too_close_to_tell": 2}, "mean_difference": 23.5, "mean_absolute_difference_as_percent_of_the_mean_size": 14.6, "mean_absolute_difference_in_changes_between_members_as_percent_of_their_mean_size": 13.4}, "ωB97M(2) against ωB97M-V": {"on_each_member's_sign": {"agree": 9, "disagree": 0}, "on_each_pair's_order": {"agree": 33, "disagree": 1, "too_close_to_tell": 2}, "mean_difference": 20.8, "mean_absolute_difference_as_percent_of_the_mean_size": 12.9, "mean_absolute_difference_in_changes_between_members_as_percent_of_their_mean_size": 23.2}, "CCSD(T) against ωB97M-V": {"on_each_member's_sign": {"agree": 9, "disagree": 0}, "on_each_pair's_order": {"agree": 33, "disagree": 1, "too_close_to_tell": 2}, "mean_difference": 9.17, "mean_absolute_difference_as_percent_of_the_mean_size": 9.1, "mean_absolute_difference_in_changes_between_members_as_percent_of_their_mean_size": 24.1}}}, {"quantity": "the length of the bond that breaks, in Å", "methods_and_checks": ["Relaxed in PBE0-D3(BJ), in the DFT code. On 33 measured gas-phase bond lengths, PBE0-D3(BJ) is off by a mean of 0.009 Å (0.5%), and passes the marks that were set beforehand."], "members": [{"member": "Cr(PF3)3", "PBE0-D3(BJ)": 2.303}, {"member": "Mo(PF3)3", "PBE0-D3(BJ)": 2.197}, {"member": "W(PF3)3", "PBE0-D3(BJ)": 2.197}, {"member": "Fe(PF3)3", "PBE0-D3(BJ)": 2.117}, {"member": "Ru(PF3)3", "PBE0-D3(BJ)": 2.191}, {"member": "Os(PF3)3", "PBE0-D3(BJ)": 2.192}, {"member": "Ni(PF3)3", "PBE0-D3(BJ)": 2.073}, {"member": "Pd(PF3)3", "PBE0-D3(BJ)": 2.248}, {"member": "Pt(PF3)3", "PBE0-D3(BJ)": 2.209}]}]}